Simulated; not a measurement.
{"formula": "Tl2Cr2SnS6", "space_group": "P-31m", "property": "electric field gradients and quadrupole couplings", "method": {"name": "r²SCAN", "program": "dft", "known_error": "In our tests on 74 crystals, none a known magnet or with a U, 83 quadrupole couplings lay typically 10% from the measured ones, but small ones can be far off, and in four salts with nearly degenerate d orbitals Fe's Mössbauer splittings were mostly 1.6 to 3 times too large."}, "notes": ["The gradients are for atoms at rest. Vzz is the tensor's principal value of largest size. A coupling is the size of eQVzz/h, for the isotope's tabulated quadrupole moment Q (Stone, IAEA, INDC(NDS)-0833, 2021).", "Spin–orbit coupling is left out, which can move the gradients at and beside Tl and Sn. In our tests it moved some heavy elements' by next to nothing, and Bi's in Bi₂Se₃ by over half.", "We haven't compared a gradient at Tl with measurement, so the known error doesn't cover it.", "The gradients are those of the magnetic state, whose order, uneven filling of the orbitals or slight distortion can give a site a gradient or an asymmetry that the structure's symmetry forbids. Where it makes a site's atoms differ, the largest is given. An NQR line leaves out the hyperfine field of that order, which would split it.", "The remaining notes are on the crystal's structure and ground state.", "r²SCAN can choose the wrong magnetic order, or give one to a crystal that really has none."], "caution": "The crystal's structure or ground state is in some doubt; see the notes after the results.", "values": {"sites": {"Tl": {"Vzz_1e21_V_per_m2": -12.0, "asymmetry": 0.01}, "Cr": {"Vzz_1e21_V_per_m2": 0.42, "asymmetry": 0.5, "isotope": "53Cr", "quadrupole_coupling_size_MHz": 1.52, "highest_NQR_line_MHz": 0.793}, "Sn": {"Vzz_1e21_V_per_m2": 2.5, "asymmetry": 0.24}, "S": {"Vzz_1e21_V_per_m2": 4.49, "asymmetry": 0.48, "Vzz_axis": "towards a neighbouring Sn", "isotope": "33S", "quadrupole_coupling_size_MHz": 7.53, "highest_NQR_line_MHz": 3.91}}}, "structure": {"cell": {"a": 6.252, "c": 7.656}, "sites": [["Tl", "2c", "1/3", "2/3", 0], ["Cr", "2d", "1/3", "2/3", 0.5], ["Sn", "1b", 0, 0, 0.5], ["S", "6k", 0.3481, 0, 0.3251]], "relaxed_in": "r²SCAN", "starting_structure": "a calculated one from the Open Quantum Materials Database"}, "ground_state": {"method": "r²SCAN", "program": "dft", "energy_above_hull_meV_per_atom": 1, "magnetic_order": "antiferromagnetic"}, "notes_on_the_results": {"notes": ["By Löwdin's projections, S's p orbital along the axis of Vzz holds 1.47 electrons, and the two across it 1.61 each on average. These counts move charge from anions to cations, so they compare only between sites with like neighbours, and to about 0.03 electron. In our tests an imbalance of under 0.2 electron followed the gradient poorly.", "The remaining notes are on the crystal's structure and ground state.", "The crystal's relaxation began in space group P-3 with 11 atoms in the primitive cell, and ended within 0.03 Å of the higher symmetry of space group P-31m.", "In its magnetic order, a distortion shifts atoms by up to 0.01 Å, which is averaged out in the structure that is given.", "Without a U, the gap in r²SCAN of a compound with moments on an open d shell can be several times too narrow."]}, "run_times": {"this_property": ["r²SCAN single point with electric field gradients (22 atoms, 72 k-points, spin-polarised): 20 s on 16 vCPUs (AMD EPYC).", "r²SCAN single point (22 atoms, 72 k-points, spin-polarised): 62 s on 16 vCPUs (Intel Xeon).", "Together these used 22 vCPU-minutes."]}}